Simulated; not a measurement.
{"formula": "LiMnCr2F8", "space_group": "Cmm2", "property": "effective masses", "method": {"name": "r²SCAN+U without spin–orbit coupling or phonons, as the bare bands' conductivity masses, averaged over each edge's carriers at 300 K", "program": "The DFT code and BoltzTraP2 26.3.1"}, "notes": ["A carrier's mass is the harmonic mean over directions.", "The distance to the next band is the least at one k-point, among the states within 0.1 eV of the edge.", "A density-of-states mass is that of one band with both spins which would hold as many carriers.", "The moments are held in their order, which a real crystal may have lost at 300 K. Another order, even of nearly the same energy, can halve or double a heavy mass.", "Values are capped at 50 mₑ. A heavier mass is only rough, and the interpolation's noise can make it far too light.", "These masses can depend strongly on the U, and with the same U two codes differed by a quarter in one of our tests. Real carriers in such a crystal may hop as small polarons, which are left out.", "Coordinates of k are in the reciprocal axes of the conventional cell.", "The remaining notes are on the crystal's structure and ground state.", "In our tests on five chlorides and bromides, the gap in r²SCAN with a U was up to 1.5 eV too narrow. We have tested no fluoride, whose gap may be several eV too narrow.", "r²SCAN+U can choose the wrong magnetic order, or give one to a crystal that really has none.", "With a U, an order of the d orbitals can distort a crystal far more than it really does."], "caution": "Some of these results are doubtful; see the notes after them.", "structure": {"cell": {"a": 6.527, "b": 6.736, "c": 6.441}, "sites": [["Li", "2a", 0, 0, 0], ["Mn", "2a", 0, 0, 0.4962], ["Cr", "2b", 0, 0.5, 0.2399], ["Cr", "2b", 0, 0.5, 0.7548], ["F", "4d", 0.2005, 0, 0.7514], ["F", "4d", 0.2074, 0, 0.2436], ["F", "4e", 0, 0.3081, 0.0235], ["F", "4e", 0, 0.3143, 0.4719]], "relaxed_in": "r²SCAN+U (U = 1.7 eV on Mn and 1 eV on Cr)", "starting_structure": "a calculated one from the Alexandria database"}, "values": {"electron_mass_mₑ": 5.6, "electron_masses_by_direction_mₑ": {"along c": 2.9, "along a": 8.9, "along b": 12}, "electron_density_of_states_mass_mₑ": 7.4, "effective_density_of_conduction_states_at_300_K_per_cm3": 5.1e+20, "conduction_bottom_at": "zone-boundary point k = (0, 1, 0)", "distance_to_the_next_conduction_band_of_its_spin_eV": 0.0, "distance_to_the_conduction_bottom_of_the_other_spin_eV": 0.92, "hole_mass_mₑ": 41, "hole_masses_by_direction_mₑ": {"along c": 15, "along b": "over 50", "along a": "over 50"}, "hole_density_of_states_mass_mₑ": 20, "effective_density_of_valence_states_at_300_K_per_cm3": 2.2e+21, "valence_top_at": "Γ", "distance_to_the_next_valence_band_of_its_spin_eV": 0.92, "distance_to_the_valence_top_of_the_other_spin_eV": 2.04}, "ground_state": {"method": "r²SCAN+U", "program": "dft", "energy_above_hull_meV_per_atom": 24, "magnetic_order": "ferrimagnetic"}, "notes_on_the_results": {"notes": ["Holes, whose edge lies at Γ: 14.7 mₑ along c, 330 along b and 900 along a, with a harmonic mean of 41.5. Their density-of-states mass, that of one band with both spins which would hold as many carriers as all their valleys do, is 19.9 mₑ. At the edge's own wavevector, the next band of its spin lies 1.11 eV lower. Among the states within 0.1 eV of the edge, that vertical distance falls to about 0.92 eV. The other spin's edge lies about 2.04 eV lower.", "The gap of these bands, 1.34 eV, is well under HSE06's, 2.86, but HSE06 can overstate the gaps of such compounds, so either may be the nearer.", "The remaining notes are on the crystal's structure and ground state.", "The crystal's relaxation began in space group Cmmm with 12 atoms in the primitive cell, and didn't keep that symmetry.", "The lowest calculated mixture of competing phases rests on the fitted energy of Cr, with which that metal's compounds are usually off by 0.1 eV for each of its atoms, and seldom by over 0.3. Alloys and other metal-rich compounds of Cr are left out in r²SCAN+U, and one of them might lower the mixture."], "on_the_method": {"known_error": "We have no test on magnets or on bands as narrow as its electrons' and holes', whose masses depend strongly on the functional and the U, and whose real carriers often hop as small polarons."}}, "run_times": {"this_property": ["r²SCAN+U single point with band energies, 5 runs (12 atoms, 256 k-points, spin-polarised): from 9 s (bands at 80 k-points) to 47 s (bands at 320 k-points) on 16 vCPUs, summing to 2.8 min.", "BoltzTraP2, band interpolation and Boltzmann transport (12 atoms, 3 bands, 435 irreducible k-points): 6 s on 4 vCPUs (AMD EPYC).", "Together these used 45 vCPU-minutes."]}}